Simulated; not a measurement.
{"formula": "Ca3Ni4Si4", "space_group": "I-43m", "property": "orbital make-up of the electronic states", "method": {"name": "r²SCAN, with Löwdin's projections of the states", "program": "our DFT code", "known_error": "In our tests on 61 crystals, our DFT code and VASP agreed within 0.05 eV on a centre and 1 point on a share nine times in ten, but another choice of orbitals often changes a share by 10 to 60% of itself, and typically moves a centre by 0.1 eV, or by 0.3 for an early metal's d and 0.7 for a metal's p."}, "notes": ["Our DFT code projects the states on free atoms' orbitals, made orthogonal by Löwdin's method, and our own script averages over energy, so counts and shares are approximate.", "A shell's centre is the mean energy of the middle 80% of its filled states, over all its element's atoms, and its marks are the means around their 10% and 90% points. Its count includes its share of the bonds, so a formally empty shell has one too.", "Energies are from the Fermi level, and states are counted down to −12 eV, or −17 for Si 3p. A shell may have gaps between its marks, so its centre is a mean and needn't be a level. Weight in a distant band can pull a mark far out, and the centre too.", "Densities of states are of both spins, and are converged to about 5%, except beside narrow peaks and in dips. Those at the Fermi level are averaged over about 0.1 eV, so beside a steep edge they take in its tail.", "The rest of the states lies in shells that aren't named, such as most elements' outer s, or in no orbital, as between the atoms. Most metals' empty p shells aren't projected on, so their neighbours' counts and shares take in part of that weight.", "The empty d shell of Ca is projected on for the shares, and not for the counts.", "The d shell of Ca is wide enough to take in part of the neighbours' states, so its weight at the Fermi level can be too high."], "structure": {"cell": {"a": 7.15}, "sites": [["Ca", "6b", 0, 0.5, 0.5], ["Ni", "8c", 0.1335, 0.1335, 0.1335], ["Si", "8c", 0.3134, 0.3134, 0.3134]], "relaxed_in": "r²SCAN", "starting_structure": "a calculated one from the Alexandria database"}, "values": {"filled_shells": {"Ni 3d": {"electrons_per_atom": 8.9, "centre_eV": -2.48, "lower_mark_eV": -3.9, "upper_mark_eV": -1.2}, "Si 3p": {"electrons_per_atom": 3.4, "centre_eV": -3.11, "lower_mark_eV": -5.1, "upper_mark_eV": -0.7}}, "states_at_the_fermi_level_per_eV_per_atom": 0.6, "mean_states_per_eV_per_atom_in_ranges_from_the_fermi_level": {"−1.5 to 0 eV": 0.5, "−0.3 to 0 eV": 0.61, "0 to 0.3 eV": 0.46, "0 to 1.5 eV": 0.38}, "shares_at_the_fermi_level_percent": {"Ni 3d": 45, "Si 3p": 31, "Ca 3d": 18, "the rest": 6}, "states_at_the_fermi_level_per_eV_per_atom_of_its_element": {"Ca 3d": 0.4, "Ni 3d": 0.74, "Si 3p": 0.52}}, "ground_state": {"method": "r²SCAN", "program": "our DFT code", "energy_above_hull_meV_per_atom": 8, "magnetic_order": "none"}, "notes_on_the_results": {"notes": ["Within 1.5 eV of the Fermi level the density of states, per eV and atom and averaged over about 0.1 eV, is highest (0.72) at −1.25 eV. Within 1.5 eV of the Fermi level it is lowest (0.21) at +0.75 eV."]}, "run_times": {"this_property": ["Our DFT code, r²SCAN single point with density of states, 2 runs (11 atoms, 7×7×7 k-mesh, 13×13×13 k-mesh for the density of states): 15 to 16 s each on 16 vCPUs (AMD EPYC).", "Of these, the runs added for the analysis of the shells (methods run: r²SCAN) used 4.3 vCPU-minutes.", "Of these, the runs added for the analysis of the Fermi level (methods run: r²SCAN) used 4.0 vCPU-minutes.", "A calculation may also rest on runs that weren't added for it."]}}